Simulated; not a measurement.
{"formula": "Na2Mg(CO3)2", "space_group": "R-3", "property": "the elastic constants, and the bulk, shear and Young's moduli", "method": {"name": "small strains, starting from the crystal as relaxed in LDA", "program": "our DFT code", "run_in": "LDA", "as_run": ["Our DFT code strained the relaxed crystal, in LDA."], "by_quantity": ["bulk modulus: LDA, Hill's mean"], "in_general": "The cell is strained slightly along each independent direction, its atoms are relaxed, and the elastic constants are read from the stresses, in the ground state's own method and magnetic order. The moduli are Hill's means for a dense polycrystal at 0 K. They say how a perfect crystal gives at first, and nothing of when it yields or breaks. Our DFT code, VASP or ABINIT gives the forces and stresses, and our own scripts fit the constants to them. Outside our DFT code they also relax the atoms, and they correct VASP's stress for its cutoff."}, "notes": ["Our DFT code strained the relaxed crystal, in LDA."], "caution": "Some of these results are doubtful; see the notes after them.", "structure": {"cell": {"a": 4.869, "c": 15.86}, "sites": [["Na", "6c", 0, 0, 0.1966], ["Mg", "3a", 0, 0, 0], ["C", "6c", 0, 0, 0.41], ["O", "18f", 0.0421, 0.4455, 0.2554]], "relaxed_in": "LDA", "starting_structure": "a measured one from the Crystallography Open Database"}, "values": {"bulk_modulus_in_GPa": 85, "shear_modulus_in_GPa": 43, "Young's_modulus_in_GPa": 110}, "notes_on_the_results": {"notes": ["Elastic constants in GPa (atoms relaxed under strains of about 1%, x along a and y in the plane of a and b): C₁₁ = 200, C₁₂ = 57.2, C₁₃ = 41.8, C₃₃ = 115, C₄₄ = 26.7, C₁₄ = −14.8, C₁₅ = 6.2.", "A polycrystal, by Hill's mean: bulk modulus 84.9 GPa, shear modulus 42.8 GPa, Young's modulus 110 GPa, Poisson's ratio 0.28. The crystal is so anisotropic that the mean is only a rough guide, since Reuss's and Voigt's bounds put the shear modulus between 35.9 and 49.8 GPa."]}, "run_times": {"this_calculation": ["Our DFT code, LDA relaxation in a fixed cell for the elastic constants, 4 runs (11 atoms, 196 k-points): from 5 s (4 steps) to 17 s (6 steps) on 16 vCPUs, summing to 35 s.", "Our DFT code, LDA relaxation in a fixed cell for the elastic constants (11 atoms, 196 k-points, 1 step): 7 s on 4 vCPUs (Intel Xeon).", "Together these used 9.8 vCPU-minutes."]}}